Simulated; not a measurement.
{"formula": "C3H6S4", "space_group": "P2_1/c", "property": "band gap", "method": {"name": "HSE06, without phonons or spin–orbit coupling, but for the values that name the coupling", "program": "dft", "known_error": ""}, "notes": ["HSE06's band edges were sought on its k-mesh, at points where the ground state's bands lie at or near their edges, and where its own levels pointed to a narrower gap. So a place that symmetry doesn't fix is usually taken from those bands, and is only rough.", "Coordinates of k are in the reciprocal axes of the conventional cell."], "structure": {"cell": {"a": 10.93, "b": 5.143, "c": 13.611, "beta": 125.39}, "sites": [["C", "4e", 0.0697, 0.2112, 0.4099], ["C", "4e", 0.2841, 0.0199, 0.6416], ["C", "4e", 0.4167, 0.736, 0.0443], ["H", "4e", -0.0041, 0.1247, 0.8591], ["H", "4e", 0.0042, 0.033, 0.387], ["H", "4e", 0.2251, 0.6634, 0.1018], ["H", "4e", 0.3176, 0.0284, 0.7342], ["H", "4e", 0.4044, 0.5774, 0.5764], ["H", "4e", 0.514, 0.7428, 0.0407], ["S", "4e", 0.1602, 0.2055, 0.0656], ["S", "4e", 0.1889, 0.1694, 0.3569], ["S", "4e", 0.2437, 0.7125, 0.8892], ["S", "4e", 0.4536, 0.0231, 0.6457]], "relaxed_in": "r²SCAN+rVV10", "starting_structure": "a measured one from the Crystallography Open Database"}, "values": {"band_gap_eV": 3.87, "gap_type": "indirect", "valence_top_at": "near k = (0.48, 0.31, 0.02)", "conduction_bottom_at": "zone-boundary point k = (0.5, 0.5, 0)", "least_direct_gap_eV": 3.94, "least_direct_gap_at": "zone-boundary point k = (0.5, 0.5, 0)", "band_gap_with_spin_orbit_eV": 3.87}, "ground_state": {"method": "r²SCAN+rVV10", "program": "dft", "energy_above_hull_meV_per_atom": 104, "band_gap_eV": 2.97, "magnetic_order": "none"}, "notes_on_the_results": {"notes": ["At their nearest, the two edges' k-points lie 0.24 Å⁻¹ apart.", "Spin–orbit coupling doesn't change the gap in r²SCAN on this structure, and so is taken not to change HSE06's.", "The remaining notes are on the crystal's structure and ground state.", "Its volume ends 6% smaller than in the measured structure from which it began. The calculation leaves out thermal and zero-point expansion."]}, "run_times": {"this_property": ["HSE06 single point with band energies (52 atoms, 18 k-points, bands at 7 k-points): 28 s on 32 vCPUs (Intel Xeon).", "r²SCAN single point, 2 runs (52 atoms): 6 s (18 k-points) and 18 s (72 k-points) on 16 vCPUs (Intel Xeon).", "r²SCAN single point with band energies, 3 runs (52 atoms, 18 k-points): from 15 s (bands at 48 k-points) to 29 s (bands at 43 k-points) on 16 vCPUs (Intel Xeon), summing to 63 s.", "r²SCAN+SOC single point with band energies (52 atoms, 18 k-points, with a search for the band edges over many further k-points): 68 s on 16 vCPUs (Intel Xeon).", "Together these used 56 vCPU-minutes.", "Of these, the runs added for a study of the band edges with spin–orbit coupling (methods run: r²SCAN, r²SCAN+SOC) used 41 vCPU-minutes.", "A calculation may also rest on runs that weren't added for it."]}}